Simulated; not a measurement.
{"formula": "YbRh6As4", "space_group": "P-6m2", "property": "shifts of the vibrations at Γ with pressure", "method": {"name": "harmonic modes at Γ, from force constants by displacements in r²SCAN, in cells with 2% less and more volume, with the shape and atoms relaxed, in the same magnetic order", "program": "The DFT code, with our own scripts for the modes and their slopes", "known_error": "In our only test on a metal, Sb, the slope was nearly twice the measured one, while in 14 insulators without moments, half of 62 measured slopes, all under 10 cm⁻¹ per GPa, were met within 0.4."}, "notes": ["A Grüneisen parameter is −d ln ν/d ln V, and a slope is that times the frequency over the bulk modulus, both at zero pressure and 0 K.", "Under 50 cm⁻¹ neither a Grüneisen parameter nor a slope counts as a value, since a small error in the forces can change them much.", "In our tests, two codes' Grüneisen parameters differed by up to 0.15 for lines above 170 cm⁻¹, and mostly by up to 0.4 for those from 90 to 150, and none under 90 was compared. For a line near 90 cm⁻¹ that pressure softens fast, they were −5.9 and −4.4.", "In our tests on 20 non-magnetic metals in r²SCAN, 1.5 times the k-points along each axis changed the highest line's Grüneisen parameter by 3% or less in 18, and by 10 and 14% in the other two.", "The k-points can move a metal's low modes far: in our tests a denser mesh raised one by half in one metal, and made a large imaginary one real in another.", "The values leave out spin–orbit coupling.", "The remaining notes are on the crystal's structure and ground state.", "r²SCAN binds trivalent Yb too weakly, by about 0.6 eV for each Yb atom beyond its usual error, and divalent YbCl₂ by 0.4, in our tests against measurement. It also puts Yb's filled 4f levels too high, which narrows the gap of a compound of divalent Yb or closes it."], "caution": "Some of these results are doubtful; see the notes after them.", "structure": {"cell": {"a": 7.221, "c": 3.773}, "sites": [["Yb", "1a", 0, 0, 0], ["Rh", "3j", 0.5344, 0.4656, 0], ["Rh", "3k", 0.1992, 0.8008, 0.5], ["As", "1c", "1/3", "2/3", 0], ["As", "3k", 0.8122, 0.1878, 0.5]], "relaxed_in": "r²SCAN", "starting_structure": "a measured one from the Crystallography Open Database"}, "values": {"highest_mode_slope_cm-1_per_GPa": 3.0, "highest_mode_gruneisen_parameter": 2.1, "least_gruneisen_parameter_of_modes_from_50_cm-1": 1.3, "modes": [{"frequency_cm-1": 38, "symmetry": "A2′", "allowed_in": "neither Raman nor infrared", "gruneisen_parameter": null, "slope_cm-1_per_GPa": null, "kinetic_energy_and_motion": "Rh 96%"}, {"frequency_cm-1": 81, "symmetry": "E′", "allowed_in": "Raman and infrared", "gruneisen_parameter": 2.4, "slope_cm-1_per_GPa": 1.0, "kinetic_energy_and_motion": "Yb 77%, Rh 19%"}, {"frequency_cm-1": 90, "symmetry": "E″", "allowed_in": "Raman", "gruneisen_parameter": 4.4, "slope_cm-1_per_GPa": 2.1, "kinetic_energy_and_motion": "Rh 89%"}, {"frequency_cm-1": 97, "symmetry": "A2″", "allowed_in": "infrared", "gruneisen_parameter": 2.2, "slope_cm-1_per_GPa": 1.1, "kinetic_energy_and_motion": "Yb 79%, Rh 18%"}, {"frequency_cm-1": 113, "symmetry": "E′", "allowed_in": "Raman and infrared", "gruneisen_parameter": 1.9, "slope_cm-1_per_GPa": 1.1, "kinetic_energy_and_motion": "Rh 74%, As 25%"}, {"frequency_cm-1": 127, "symmetry": "A2′", "allowed_in": "neither Raman nor infrared", "gruneisen_parameter": 1.5, "slope_cm-1_per_GPa": 1.0, "kinetic_energy_and_motion": "Rh 59%, As 41%"}, {"frequency_cm-1": 138, "symmetry": "A2″", "allowed_in": "infrared", "gruneisen_parameter": 1.3, "slope_cm-1_per_GPa": 1.0, "kinetic_energy_and_motion": "Rh 58%, As 39%"}, {"frequency_cm-1": 140, "symmetry": "E″", "allowed_in": "Raman", "gruneisen_parameter": 2.5, "slope_cm-1_per_GPa": 1.9, "kinetic_energy_and_motion": "Rh 98%"}, {"frequency_cm-1": 152, "symmetry": "E′", "allowed_in": "Raman and infrared", "gruneisen_parameter": 1.9, "slope_cm-1_per_GPa": 1.5, "kinetic_energy_and_motion": "Rh 56%, As 39%"}, {"frequency_cm-1": 159, "symmetry": "E′", "allowed_in": "Raman and infrared", "gruneisen_parameter": 2.6, "slope_cm-1_per_GPa": 2.2, "kinetic_energy_and_motion": "Rh 87%"}, {"frequency_cm-1": 174, "symmetry": "E″", "allowed_in": "Raman", "gruneisen_parameter": 2.62, "slope_cm-1_per_GPa": 2.4, "kinetic_energy_and_motion": "As 87%; stretches Rh–As"}, {"frequency_cm-1": 184, "symmetry": "A1′", "allowed_in": "Raman", "gruneisen_parameter": 2.01, "slope_cm-1_per_GPa": 2.0, "kinetic_energy_and_motion": "Rh 96%"}, {"frequency_cm-1": 203, "symmetry": "A1′", "allowed_in": "Raman", "gruneisen_parameter": 2.31, "slope_cm-1_per_GPa": 2.5, "kinetic_energy_and_motion": "Rh 97%"}, {"frequency_cm-1": 212, "symmetry": "E′", "allowed_in": "Raman and infrared", "gruneisen_parameter": 2.21, "slope_cm-1_per_GPa": 2.5, "kinetic_energy_and_motion": "As 70%, Rh 29%; stretches Rh–As"}, {"frequency_cm-1": 215, "symmetry": "A2″", "allowed_in": "infrared", "gruneisen_parameter": 2.53, "slope_cm-1_per_GPa": 2.9, "kinetic_energy_and_motion": "As 60%, Rh 38%; stretches Rh–As"}, {"frequency_cm-1": 222, "symmetry": "E′", "allowed_in": "Raman and infrared", "gruneisen_parameter": 2.49, "slope_cm-1_per_GPa": 2.9, "kinetic_energy_and_motion": "Rh 66%, As 33%; stretches Rh–As"}, {"frequency_cm-1": 228, "symmetry": "A1′", "allowed_in": "Raman", "gruneisen_parameter": 1.59, "slope_cm-1_per_GPa": 1.9, "kinetic_energy_and_motion": "As 93%"}, {"frequency_cm-1": 234, "symmetry": "A2″", "allowed_in": "infrared", "gruneisen_parameter": 2.5, "slope_cm-1_per_GPa": 3.1, "kinetic_energy_and_motion": "As 71%, Rh 29%; stretches Rh–As"}, {"frequency_cm-1": 258, "symmetry": "A2′", "allowed_in": "neither Raman nor infrared", "gruneisen_parameter": 2.56, "slope_cm-1_per_GPa": 3.5, "kinetic_energy_and_motion": "As 55%, Rh 45%; stretches Rh–As"}, {"frequency_cm-1": 268, "symmetry": "E′", "allowed_in": "Raman and infrared", "gruneisen_parameter": 2.1, "slope_cm-1_per_GPa": 3.0, "kinetic_energy_and_motion": "As 88%; stretches Rh–As"}], "bulk_modulus_GPa": 190, "percent_change_of_axes_for_1_percent_of_volume": {"a": 0.31, "c": 0.37}}, "ground_state": {"method": "r²SCAN", "program": "dft", "energy_above_hull_meV_per_atom": 0, "magnetic_order": "ferromagnetic", "kind_of_order_is_decided_in_this_method": false}, "notes_on_the_results": {"notes": ["If it's really a metal, free electrons largely hide the infrared lines.", "Its stability wasn't tested further by a spectrum from frozen waves.", "The remaining notes are on the crystal's structure and ground state.", "The magnetic order is undecided, since the lowest states are too close to rank with confidence. DFT often gives a metal weak moments that the real one lacks, so this one's may not be real.", "Spin–orbit coupling takes the ground state's density of states at the Fermi level from 0.74 to 1.11 per eV per atom. So large a change may come from a sharp peak, and is then unreliable."]}, "run_times": {"this_property": ["r²SCAN relaxation in a fixed cell, 5 runs (11 atoms, 637 k-points, spin-polarised): from 1.8 min (1 step) to 3.2 min (3 steps) on 16 vCPUs (AMD EPYC), summing to 12 min.", "r²SCAN finite-difference Γ-point phonons with their ground state, 3 runs (11 atoms, 637 k-points, spin-polarised): 25 to 37 min each on 16 vCPUs (Intel Xeon), summing to 91 min.", "Together these used 28 vCPU-hours."]}}